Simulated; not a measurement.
{"formula": "Ba2MgGe2O7", "space_group": "P-42_1m", "property": "second-order optical susceptibility", "method": {"name": "r²SCAN perturbation theory to third order, for the electrons at low frequency with the ions held", "program": "The DFT code, with our own scripts for the figures over directions", "known_error": "In our tests on 17 crystals with gaps over 1.5 eV in r²SCAN, a main entry was typically 15% from the one measured with infrared light and at worst 3 times it, in NaNO₂, and small entries were far rougher."}, "notes": ["The response has local fields but no excitons, and keeps r²SCAN's own gap, which is about 4.4 eV on its k-mesh, though a mesh can miss the band edges.", "d is half of χ⁽²⁾, in Voigt's notation with x, y and z along a, b and c. Symmetry, and Kleinman's at low frequency, gives the entries that aren't listed, and all change sign in the inverted crystal.", "A powder's d is Kurtz and Perry's root mean square over orientations, which ignores phase matching. The largest d is a size, without its sign.", "Miller's ratio is the powder's d over the cube of the mean linear susceptibility.", "The remaining notes are on the crystal's structure and ground state.", "The gap in r²SCAN is typically 20 to 30% too narrow, by our tests."], "structure": {"cell": {"a": 8.388, "c": 5.562}, "sites": [["Ba", "4e", 0.1651, 0.6651, 0.4911], ["Mg", "2a", 0, 0, 0], ["Ge", "4e", 0.3589, 0.8589, 0.0421], ["O", "2c", 0, 0.5, 0.8394], ["O", "4e", 0.3612, 0.8612, 0.7315], ["O", "8f", 0.0792, 0.1829, 0.8142]], "relaxed_in": "r²SCAN", "starting_structure": "a calculated one from the Materials Project"}, "values": {"powder_d_pm_per_V": 0.04, "largest_d_with_pump_and_harmonic_polarised_alike_pm_per_V": 0.05, "light_polarised_for_that_d": "at θ = 55° from z and φ = 45° from x", "d_pm_per_V": {"d14": 0.05}, "refractive_indices_for_light_polarised": {"across c": 1.715, "along c": 1.754}, "miller_ratio_pm_per_V": 0.005}, "ground_state": {"method": "r²SCAN", "program": "dft", "energy_above_hull_meV_per_atom": 0, "magnetic_order": "none"}, "run_times": {"this_property": ["r²SCAN DFPT Raman tensors and χ⁽²⁾ with their ground state (24 atoms, 12 k-points, 36-point k-mesh for the density and further k-points of its own for the field's response): 86 s on 16 vCPUs (AMD EPYC)."]}}